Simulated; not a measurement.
{"formula": "Cu2HgSnSe2S2", "space_group": "C2", "property": "a calculation that gave no result", "of": {"calculation": "a core-hole calculation", "settings": {"element": "Se", "functional": "hse06"}}, "method": {"name": "a core-hole calculation in HSE06, for the crystal as relaxed in r²SCAN", "program": "dft"}, "notes": ["The remaining notes are on the crystal's structure and ground state.", "r²SCAN puts Cu's and Ag's filled d levels too high, so such a compound's gap is typically 0.6 to 1.1 eV too narrow, and can close."], "structure": {"cell": {"a": 12.547, "b": 5.716, "c": 5.73, "beta": 116.69}, "sites": [["Cu", "4c", 0.2502, 0, 0.2793], ["Hg", "2a", 0, 0.4961, 0], ["Sn", "2b", 0, 0.0124, 0.5], ["Se", "4c", 0.1445, 0.7621, 0.8853], ["S", "4c", 0.1389, 0.2444, 0.3974]], "relaxed_in": "r²SCAN", "starting_structure": "a calculated one from the Open Quantum Materials Database"}, "ground_state": {"method": "r²SCAN", "program": "dft", "energy_above_hull_meV_per_atom": 20, "magnetic_order": "none"}, "notes_on_the_results": {"notes": ["The DFT code gave no binding energy for this hole."]}, "run_times": {"this_calculation": ["HSE06 single point (8 atoms, 162 k-points): 61 s on 16 vCPUs (Intel Xeon).", "HSE06 ΔSCF core-level binding energy from a ground state and a spin-polarised core-hole run (48 atoms, 3×3×3 k-mesh): 2.2 h on 32 vCPUs (Intel Xeon).", "Together these used 70 vCPU-hours."]}}